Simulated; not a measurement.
{"formula": "C3H4KN3O4", "space_group": "C2/m", "property": "band gap under pressure", "method": {"name": "r²SCAN+rVV10, from cells of slightly less and more volume with the shape and atoms relaxed, at 0 K", "program": "dft", "known_error": "In our tests of r²SCAN on nine mostly stiff crystals without moments, the gap's dE/d ln V was on average 1.0 eV from the measured one and its dE/dP 7 meV per GPa, though a soft crystal's error per GPa can be many times that."}, "notes": ["The remaining notes are on the crystal's structure and ground state.", "The gap in r²SCAN+rVV10 is typically 20 to 30% too narrow, by our tests."], "caution": "Some of these results are doubtful; see the notes after them.", "values": {"gap_slope_with_pressure_meV_per_GPa": -37.9, "gap_slope_with_log_volume_eV": 0.96, "least_direct_gap_slope_with_log_volume_eV": 0.93, "hydrostatic_bulk_modulus_GPa": 25.5}, "structure": {"cell": {"a": 10.832, "b": 16.388, "c": 6.976, "beta": 102.85}, "sites": [["K", "4i", 0.0776, 0, 0.2456], ["K", "4i", 0.4199, 0, 0.2402], ["C", "4g", 0, 0.3193, 0], ["C", "4h", 0, 0.2993, 0.5], ["C", "8j", 0.1015, 0.1697, 0.5968], ["C", "8j", 0.1009, 0.1893, 0.101], ["O", "4g", 0, 0.3943, 0], ["O", "4h", 0, 0.3739, 0.5], ["O", "4i", 0.1923, 0, 0.942], ["O", "4i", 0.3056, 0, 0.5407], ["O", "8j", 0.1962, 0.1548, 0.202], ["O", "8j", 0.1995, 0.1351, 0.6915], ["N", "4g", 0, 0.1478, 0], ["N", "4h", 0, 0.1279, 0.5], ["N", "8j", 0.1004, 0.2742, 0.0961], ["N", "8j", 0.101, 0.254, 0.5959], ["H", "8j", 0.1799, 0.2863, 0.6711], ["H", "8j", 0.1774, 0.3062, 0.1744], ["H", "8j", 0.1978, 0.0476, 0.861], ["H", "8j", 0.2268, 0.4524, 0.4031]], "relaxed_in": "r²SCAN+rVV10", "starting_structure": "a measured one from the Crystallography Open Database"}, "ground_state": {"method": "r²SCAN+rVV10", "program": "dft", "energy_above_hull_meV_per_atom": 1, "band_gap_eV": 4.99, "magnetic_order": "none"}, "notes_on_the_results": {"notes": ["With 2% less and more volume (steps of 0.02 in ln V), and the shape and atoms relaxed, the pressure changes by +0.54 and −0.48 GPa, which is a bulk modulus of 25.5 GPa. Each 1% of volume changes a by 0.54%, b by 0.07% and c by 0.51%, and the angles too.", "The r²SCAN+rVV10 gap changes by −19 meV when squeezed and by +19 meV when stretched, so dE/d ln V is 0.96 eV and dE/dP is −37.9 meV per GPa.", "The least direct gap changes by −19 meV when squeezed and by +18 meV when stretched, so its dE/d ln V is 0.93 eV and its dE/dP is −36.6 meV per GPa.", "Its elastic constants didn't settle whether the structure is mechanically stable, and these results are for it with its symmetry kept.", "A slope of under 1 eV in the volume is within the method's error, so even its sign is unsure."]}, "run_times": {"this_property": ["r²SCAN+rVV10 relaxation in a fixed cell, 9 runs (60 atoms, 80 k-points): from 33 s (4 steps) to 73 s (7 steps) on 16 vCPUs (AMD EPYC), summing to 7.5 min.", "r²SCAN+rVV10 single point with band energies, 3 runs (60 atoms, 24 k-points, bands at 40 k-points): 14 to 47 s each on 16 vCPUs (AMD EPYC), summing to 85 s.", "Together these used 2.4 vCPU-hours."]}}